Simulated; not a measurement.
{"formula": "Y3RhPt2In2Sn", "space_group": "Amm2", "property": "orbital make-up of the electronic states", "method": {"name": "r²SCAN, with Löwdin's projections of the states", "program": "our DFT code", "known_error": "In our tests on 61 crystals, our DFT code and VASP agreed within 0.05 eV on a centre and 1 point on a share nine times in ten, but another choice of orbitals often changes a share by 10 to 60% of itself, and typically moves a centre by 0.1 eV, or by 0.3 for an early metal's d and 0.7 for a metal's p."}, "notes": ["Our DFT code projects the states on free atoms' orbitals, made orthogonal by Löwdin's method, and our own script averages over energy, so counts and shares are approximate.", "A shell's centre is the mean energy of the middle 80% of its filled states, over all its element's atoms, and its marks are the means around their 10% and 90% points. Its count includes its share of the bonds, so a formally empty shell has one too.", "Energies are from the Fermi level, and states are counted down to −12 eV, or −17 for Y 4d, In 5s, In 5p, Sn 5s and Sn 5p. A shell may have gaps between its marks, so its centre is a mean and needn't be a level. Weight in a distant band can pull a mark far out, and the centre too.", "Densities of states are of both spins, and are converged to about 5%, except beside narrow peaks and in dips. Those at the Fermi level are averaged over about 0.1 eV, so beside a steep edge they take in its tail.", "The rest of the states lies in shells that aren't named, such as most elements' outer s, or in no orbital, as between the atoms. Most metals' empty p shells aren't projected on, so their neighbours' counts and shares take in part of that weight.", "The d shell of Y is wide enough to take in part of the neighbours' states, so its weight in the filled states and at the Fermi level can be too high.", "These states are calculated without spin–orbit coupling, which would split In 5p, Pt 5d and Sn 5p."], "values": {"filled_shells": {"Y 4d": {"electrons_per_atom": 2.0, "centre_eV": -2.57, "lower_mark_eV": -5.8, "upper_mark_eV": -0.2}, "Rh 4d": {"electrons_per_atom": 8.5, "centre_eV": -2.29, "lower_mark_eV": -3.8, "upper_mark_eV": -1.0}, "Pt 5d": {"electrons_per_atom": 9.0, "centre_eV": -3.38, "lower_mark_eV": -4.2, "upper_mark_eV": -2.3}, "In 5s": {"electrons_per_atom": 1.1, "centre_eV": -5.93, "lower_mark_eV": -7.6, "upper_mark_eV": -2.0}, "In 5p": {"electrons_per_atom": 2.2, "centre_eV": -2.54, "lower_mark_eV": -5.7, "upper_mark_eV": -0.3}, "Sn 5s": {"electrons_per_atom": 1.3, "centre_eV": -7.89, "lower_mark_eV": -9.1, "upper_mark_eV": -3.2}, "Sn 5p": {"electrons_per_atom": 2.8, "centre_eV": -2.97, "lower_mark_eV": -5.4, "upper_mark_eV": -0.4}}, "states_at_the_fermi_level_per_eV_per_atom": 0.66, "mean_states_per_eV_per_atom_in_ranges_from_the_fermi_level": {"−1.5 to 0 eV": 0.57, "−0.3 to 0 eV": 0.71, "0 to 0.3 eV": 0.52, "0 to 1.5 eV": 0.36}, "shares_at_the_fermi_level_percent": {"Y 4d": 41, "In 5p": 24, "Rh 4d": 10, "Sn 5p": 8, "Pt 5d": 6, "In 5s": 1, "the rest": 11}, "states_at_the_fermi_level_per_eV_per_atom_of_its_element": {"Y 4d": 0.8, "Rh 4d": 0.59, "Pt 5d": 0.17, "In 5s": 0.02, "In 5p": 0.71, "Sn 5s": 0.024, "Sn 5p": 0.46}}, "structure": {"cell": {"a": 3.796, "b": 13.268, "c": 7.653}, "sites": [["Y", "2a", 0, 0, 0], ["Y", "4d", 0, 0.2037, 0.391], ["Rh", "2a", 0, 0, 0.5855], ["Pt", "4e", 0.5, 0.1664, 0.0952], ["In", "4e", 0.5, 0.1284, 0.7232], ["Sn", "2b", 0.5, 0, 0.337]], "relaxed_in": "r²SCAN", "starting_structure": "a calculated one from the Open Quantum Materials Database"}, "ground_state": {"method": "r²SCAN", "program": "our DFT code", "energy_above_hull_meV_per_atom": 0, "magnetic_order": "none"}, "notes_on_the_results": {"notes": ["Within 1.5 eV of the Fermi level the density of states, per eV and atom and averaged over about 0.1 eV, is highest (0.73) at −0.10 eV. It stays above half of that from −1.53 to +0.47 eV, which reaches beyond those 1.5 eV. Within 1.5 eV of the Fermi level it is lowest (0.24) at +0.95 eV."]}, "run_times": {"this_property": ["Our DFT code, r²SCAN single point with density of states (9 atoms, 324 k-points, 1,700-point k-mesh for the density of states): 47 s on 16 vCPUs (AMD EPYC)."]}}